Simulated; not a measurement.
{"formula": "V2S3", "space_group": "P2_1/c", "property": "relaxed structure and formation energy", "method": {"name": "r²SCAN", "program": "dft", "known_error": "On magnetic metals in our tests, it missed measured formation enthalpies by 0.08 eV per atom and volumes by 2% on average. Its competing phases and elements may have used any of our builds. Put on one zero, their energies agreed within 0.13 meV per atom in nine of ten, but about one magnetic run in fifty ended in another state."}, "notes": ["A learned potential took the relaxation's first steps, and DFT finished it. No distortion of lower symmetry was looked for, except any that an order of spins or orbitals brings, so the crystal may be unstable against one.", "The hull is built from a list of measured and predicted phases of these elements, in the same method. Most of those were relaxed by a learned potential and then loosely by DFT, which in a few left the potential's cell as it was.", "In our tests the cohesive energies of 22 transition metals missed by 0.4 eV per atom on average, and a compound carries its elements' errors in proportion.", "The states at the Fermi level are averaged over about 0.1 eV.", "A label such as V1 counts that element's sites, in the structure's order.", "The formation energy is relative to bcc V and orthorhombic S₈.", "Without a U, r²SCAN can turn an insulating sulfide or selenide with moments into a metal, as r²SCAN did GaV₄S₈ in our tests, though most such metals had no gap in HSE06 either.", "r²SCAN can give a metal moments that are too large, or that the real one lacks, and can choose the wrong order.", "r²SCAN's large moments on V made several metals' volumes over 5% too large in our tests."], "caution": "Some of these results are doubtful; see the notes after them.", "values": {"formation_energy_eV_per_atom": -1.218, "energy_above_hull_meV_per_atom": 18, "cohesive_energy_eV_per_atom": 4.86, "band_gap_eV": 0.0, "states_at_fermi_level_per_eV_per_atom": 0.26, "unenhanced_sommerfeld_coefficient_mJ_per_K2_per_mol_of_atoms": 0.6, "density_g_per_cm3": 3.82, "volume_Å3_per_atom": 17.22, "magnetic_order": "antiferromagnetic", "kind_of_order_is_decided_in_this_method": false, "net_moment_μB_per_formula_unit": 0.0, "dimensions_of_bonding": 3, "is_polar": false, "nearest_neighbours_Å": {"V–S": 2.35}, "neighbours": {"V1 and V3": "6 S at 2.35 to 2.51 Å and 1 V at 2.95 to 2.98 Å [VS₆ octahedron, angles 84 to 94°]", "V2": "6 S at 2.37 to 2.46 Å [VS₆ octahedron, angles 84 to 93°]", "V4": "6 S (3 at 2.41, 1 at 2.42 and 2 at 2.43 Å) and 2 V at 2.95 and 2.98 Å [VS₆ octahedron, angles 85 to 95°]", "S1, S2, S3 and S6": "4 V at 2.35 to 2.51 Å", "S4 and S5": "4 V at 2.40 to 2.46 Å"}, "lowest_mixture_of_other_formulas": [{"formula": "V5S8", "space_group": "C2/m", "share_of_atoms": 0.65, "formation_energy_eV_per_atom": -1.2, "structure_is_from": "the Materials Project"}, {"formula": "V3S4", "space_group": "C2/m", "share_of_atoms": 0.35, "formation_energy_eV_per_atom": -1.304, "structure_is_from": "the Materials Project"}], "energy_above_that_mixture_meV_per_atom": 18}, "measured": ["Measured on V2S3 (phase not stated): density 4.7 g/cm³ (specific gravity).", "Measured on V2S3 (phase not stated): density 4.72 g/cm³ (294 K)."], "structure": {"cell": {"a": 5.995, "b": 10.081, "c": 11.4, "beta": 90.04}, "sites": [["V", "4e", 0.2316, 0.0828, 0.4886], ["V", "4e", 0.2362, 0.7466, 0.4986], ["V", "4e", 0.2426, 0.0761, 0.008], ["V", "4e", 0.261, 0.0838, 0.7468], ["S", "4e", 0.0755, 0.586, 0.8722], ["S", "4e", 0.0861, 0.2441, 0.8743], ["S", "4e", 0.0872, 0.5817, 0.3725], ["S", "4e", 0.4121, 0.5797, 0.1151], ["S", "4e", 0.4168, 0.247, 0.6156], ["S", "4e", 0.4214, 0.5863, 0.6225]], "relaxed_in": "r²SCAN", "before_relaxation": {"source": "a guess, made by putting other elements into another crystal's structure, and relaxing or resizing it with learned potentials", "space_group": "P-31c", "cell": {"a": 5.944, "c": 11.57}, "sites": [["V", "2b", 0, 0, 0], ["V", "2c", "1/3", "2/3", 0.25], ["V", "4f", "1/3", "2/3", 0.5074], ["S", "12i", 0.0091, 0.3389, 0.1205]]}}, "notes_on_the_results": {"notes": ["The crystal's relaxation began in space group P-31c with 20 atoms in the primitive cell, and didn't keep that symmetry.", "Through their 6 S, V1 and V3 each share a face with 1 V, edges with 6 V, and corners with 3 V (V–S–V 130 to 134°). Through its 6 S, V2 shares edges with 6 V, and corners with 6 V (V–S–V 132 to 137°). Through its 6 S, V4 shares faces with 2 V, and corners with 12 V (V–S–V 130 to 137°).", "Another structure of this formula, one from Alexandria in space group P2_1/m, lies 1 meV per atom below the crystal, which counts as a tie, and has nearly the same volume.", "The magnetic order is undecided, since the states that were compared may fill their orbitals differently.", "Against the structure on which the magnetic orders were first compared, the lowest one's relaxation strains the crystal by up to 3.4% and shifts atoms by up to 0.17 Å."]}, "run_times": {"relaxation_and_ground_state": ["The learned potential PET-OMat, first guess at the structure, which DFT may not use (20 atoms): 10 s on 4 vCPUs (AMD EPYC).", "r²SCAN single point, 2 runs (20 atoms): 11 s (144 k-points, light settings) and 27 s (32 k-points, spin-polarised) on 4 vCPUs (Intel Xeon).", "r²SCAN single point, 19 runs (spin-polarised): from 9 s (20 atoms, 144 k-points, light settings) to 3.1 min (80 atoms, 80 k-points) on 16 vCPUs, summing to 12 min.", "r²SCAN relaxation, 5 runs (spin-polarised): from 12 s (20 atoms, 144 k-points, 2 steps) to 7.4 min (80 atoms, 36 k-points, 10 steps) on 16 vCPUs, summing to 11 min.", "r²SCAN single point with band energies (80 atoms, 80 k-points, bands at 74 k-points, spin-polarised): 4.1 min on 16 vCPUs (AMD EPYC).", "Together these used 7.3 vCPU-hours."]}}